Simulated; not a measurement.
{"film": "CuAl2", "face": "θ-CuAl₂(001)", "precursor": "Cu(acac)2", "co_reactants": ["Al(CH3)2Cl", "H2"], "abbreviations": {"Hacac": "acetylacetone (enol), C5H8O2", "acac": "acetylacetonate, C5H7O2"}, "about": "A calculated cycle of thermal atomic layer deposition (ALD), in growth on one face of the film itself, so it says nothing of nucleation on another material. Its values are calculated, and use a measurement only where they say so. The precursor and the process may never have been tried, and volatility wasn't calculated. * marks an adsorbed species, (g) a gas and (s) a solid. Formulas show which atoms are joined, and no multiple bonds.", "caveat": "In rev-vdW-DF2's tests of this slab with Cl, CO and an adatom, a finer k-mesh than the energies' moved an energy of adsorption by up to 0.07 eV (5.8%), a wider cell (where the site was the same) by 0.02 eV (1.8%), and more held layers by 0.10 eV (8.0%), where the percentages are of those energies' mean size. The film is taken to be this form of the crystal, though it may grow in another, or be amorphous.", "series": ["Thermal ALD on θ-CuAl₂(001) with Al(CH3)2Cl and then H2, in which the metal's precursor changes", "Thermal ALD on θ-CuAl₂(001) from Cu(acac)2, in which the co-reactant changes", "Thermal ALD from Cu(acac)2 and Al(CH3)2Cl and then H2, in which the film or its face changes"], "conditions": "Cu(acac)2 at 10 Pa for 2 s, then Al(CH3)2Cl at 100 Pa for 10 s, then H2 at 100 Pa for 10 s, each followed by 5 s in vacuum. Single Al(CH3)2Cl units are in equilibrium with larger molecules, which are taken to land as such units with no barrier.", "method": {"slab": "The slab was cut from the crystal at rev-vdW-DF2's lattice (a = 6.044, c = 4.870 Å), and is 7.1 Å thick, with its lowest 55% of atoms held and Al outermost. In rev-vdW-DF2 it had the lowest surface energy of 29 endings of 9 low-index faces that aren't polar, each in its smallest cell, at chemical potentials midway between those of the film's equilibria with its two neighbouring solids.", "dft": "Plane-wave PAW DFT in our DFT code. Each adsorbed fragment and each step was calculated alone on a slab about 11 to 14 Å wide. Learned potentials proposed poses and paths, and rev-vdW-DF2 gave the structures and the adsorbates' harmonic vibrations. r²SCAN+rVV10, optB88-vdW and RPBE are single points on those. optB88-vdW is close kin to rev-vdW-DF2, so their agreement shows little. RPBE has no dispersion, and can leave a molecule unbound on those structures, which acts as a false barrier to its landing, so its kinetics means little for bulky precursors.", "network": "The steps were listed by rule: the loss of each ligand, the scissions of small fragments, chosen transfers of H and of ligands, and the ways to volatile products. A step outside that list may be faster. A metal complex or silane that any of our cycles doses is taken only in the pose in which it lands, even where a step makes it on the face. Some have a form that is lower by 0.2 to about 2 eV, so such a step can be far too slow. A larger ligand breaks down only by the one or two routes that a rough search with the learned potential PET-MAD found easiest, and takes H in one order. That choice matters: for one Ru precursor, adding other cycles' carbon fragments cut the growth 7 to 600 times, and the precursor's own deposition thousands of times. The co-reactant by itself runs on all this cycle's steps, which depend on the precursor's ligands, so its own deposit, and whether growth counts as self-limited, can differ greatly between cycles on one face.", "rates": "Harmonic transition-state theory, on the adsorbates' own modes less a saddle's lowest, with those under 50 cm⁻¹ raised to that, and ideal gases with their full entropy. There's no tunnelling, and equivalent paths count once. Diffusion and a molecule's landing in its adsorbed state are assumed to have no barrier. An atom joins or leaves a solid, with no barrier, as a bare adatom. On a flat face a lone one usually lies well above the solid, so the last ligand may leave more easily at a real step or island. A metal atom can also do so with one of the face's O, as at a kink, and in a further run with one halogen. Either can give etching, which may or may not be real. Where DFT's layers of a compound film's own elements, or of Al or Zn, gather into islands, atoms also pass straight between those and the solids, which can speed etching as well as growth, though a step's values are a lone adatom's. Other atoms first have to leave theirs.", "simulation": "Our own mean-field rate equations, with 15 sites a nm² and nothing fitted to measurements, ran from the clean face for up to 100 cycles. Residues can go on building up for thousands, so even a growth that isn't marked as still changing may later fall, or stop. By-products never return, one with a metal, Si or B but no C or H leaves no faster than its vapour pressure in that functional allows (where it isn't also a reactant, and the calculated solids and 100 Pa of O2 can make it up; RPBE's is often many powers of ten above the others', and can give false etching), and the face keeps its structure. In a cycle, residues stay on top and block the face, and a solid that their chemical potentials favour is only noted. The precursor was also run by itself, on the steps that all its cycles on this face share, and once more with its metal's carbides, nitrides, oxides and phosphides free to grow and one atomic layer of the film within reach. Any carbon of its own can also become graphite, with no barrier, in a third such run, and in no other. In those three its own O, and its N except on a nitride, are crowded as its other fragments are. No other solid has a surface of its own, so the model can miss the growth of an oxide that ends a real window. The cycles ended sooner only where they repeated exactly, or were very slow to integrate. Any others are marked as still changing if their deposit varied by over 5% plus 0.005 atoms a nm² in the last 30, unless they swing. A swing's mean can depend on the time steps. The metal and each calculated compound of the film's two elements can grow, with no barrier to nucleation or to mixing, though a bare metal atom reaches a compound only through its pure solid, and one atomic layer of the earlier film can react in each cycle, or in the whole of a reactant's run by itself. Many windows rest on that depth. Bare foreign adatoms that are under 1e-20 a site name no solid, unless the face also holds islands of them, or bare carbon chains.", "crowding": "A fragment's binding weakens as in DFT's layers of it, or of one with the same two or more atoms other than H, and steeply beyond the densest, which a small cell can make too sharp for a large ligand. Any other, and NH3, is raised by the layer's spreading pressure times its van der Waals footprint, and if it's volatile by at most its binding. Any attraction in DFT's layers is left out, unless single atoms gather into islands. A gas with a calculated vapour pressure counts as volatile above 1e-4 Pa, a sharp switch that can itself start or stop the growth. Only this cycle's own layers lend their curves, so another cycle on this face may crowd the same fragment differently. A molecule that may lie on top of the layer takes almost no room, so one that evaporates slowly can pile up past a layer. A metal complex's saddle is raised as its reactants are, and any other by the mean of its two sides. There are no hydrogen bonds between unlike species, so NH3 and H2O are hindered too much. In 5678 of our rev-vdW-DF2 calculations of a fragment or a saddle in a layer of another, made after this rule was chosen, the mean rise was 0.52 eV, and 0.80 eV by this rule, whose mean error was 0.50 eV (77% of the rises' mean size). 40% of those layers were of O, CO, Cl or F, and 75% on pure metals. A full layer can jam, since a step's products need their whole size in it, which can give a false lack of growth. Growth can be very sensitive to those sizes: making one residue 7% smaller cut one cycle's a hundredfold, and giving fragments that differ only in H their own sizes, in place of one, moved some onsets by over 200 K, in several functionals alike. The model also assumes that H crowds only H, that bare metal atoms crowd only each other, that a co-reactant's own O, N, halogen, Si, B, Al or Zn species crowd only each other (but for O beside a halide or oxide precursor), and that all the rest crowd each other. In DFT's layers those groups do crowd each other. The assumption stands in for a real layer's defects and for reactions on top of it, so the groups' amounts can add up to more than a real face holds. One further run has a single group. Where a layer was calculated in two cells, and its lone fragment binds more strongly in the wider one than in the narrower, that gain is left out, as is any smaller repulsion."}, "checks_against_measurements": ["This model missed our pass mark against published processes (70% of each outcome right, and temperatures within 50 K, better than guessing their median and 75% in order). So did an earlier version, whose cases guided its changes. It ran at its own doses, on flat faces, and is fitted to no case, but wasn't built blind to any. Growth counted, self-limited or not, at any temperature that the paper tried, unless one foreign solid stayed favoured. The figures are rev-vdW-DF2's. Its new cases are too few for a pass. Of 6 processes that grew the metal, it grew it in 3, but all of those are just old cases with one more dose. In 6 that grew an oxide or a nitride, it grew no metal, but nothing else either. For 7 precursors, its temperatures of decomposition were a mean 219 K from the published ones (42% of the absolute temperature; +162 K with its sign), or 120 K (23%; +40 K) if their carbon can become graphite, against 85 K for guessing their median. Many of the published ones are only upper bounds, and one is disputed. On the old cases, which are no test of the changes, it grew the metal in 19 of the 24 that did (RPBE in 4, and rev-vdW-DF2 in 2 if every adsorbate crowds every other), and wrongly in 3 of the 11 that didn't. It was off by 78 K (16%; +58 K) in 18 lowest reported temperatures of growth, against 47 K for guessing, and by 267 K (50%; +255 K) in 8 of decomposition, or 126 K (24%; +37 K) with graphite, against 86 K. Temperatures outside 50 to 650 °C count as those ends, and without graphite 9 of the 15 precursors didn't decompose below 650 °C. Most of the processes that grew the metal burn the ligands of Ru, Rh or Ir, and none confirms the model's growth from a chloride, or of a silicide or an aluminide.", "Against the tabulated enthalpies of 26 whole reactions of 12 precursors (halides, carbonyls and RuO₄), for each molecule of precursor, the mean absolute error was 1.57 eV (47% of the mean size) in rev-vdW-DF2, 1.59 (47%) in r²SCAN+rVV10, 1.94 (57%) in optB88-vdW and 1.76 (52%) in RPBE. Every one was too far uphill in every method, so the methods' spread doesn't show this error. VASP repeated three of them in all but RPBE, and was a further 0.05 to 0.36 eV uphill (2% to 13% of the error). In rev-vdW-DF2, 93 differences between them of over 0.3 eV (5.1 on average) were 15% off, and 95% had the right sign. So rev-vdW-DF2 missed our pass mark (0.5 eV and 15%). For 3 that burn two precursors' ligands, the mean absolute error was 5.53 eV (8.9% of the mean size) in rev-vdW-DF2, 4.46 (7.1%) in r²SCAN+rVV10, 5.67 (9.1%) in optB88-vdW and 4.88 (7.8%) in RPBE. So rev-vdW-DF2 missed our pass mark (the same).", "Against 15 barriers of small molecules on Ru, Rh, Ir and NiAl, derived from measurements (three are those of functionals that match molecular beams, one of them RPBE), the mean absolute error was 0.41 eV (46% of the mean size) in rev-vdW-DF2, 0.50 (55%) in r²SCAN+rVV10, 0.35 (39%) in optB88-vdW and 0.16 (18%) in RPBE. On average rev-vdW-DF2 put the 7 from the gas 0.56 eV (77%) too low, the 5 splittings on the surface 0.29 eV (31%) too low and the 3 recombinations 0.28 eV (22%) too high. In rev-vdW-DF2, 29 differences between them of over 0.2 eV (0.87 on average) were 58% off, and 86% had the right sign. So rev-vdW-DF2 missed our pass mark (0.2 eV and 25%, with differences under 50% off and 85% right in sign). RPBE met it. Trends between faces are barely tested. No measured case had a halogen, a precursor or a large ligand, or was on Mo or a silicide.", "Against 9 binding energies of H, O and small molecules on Ru, Rh and Ir, derived from measurements, the mean absolute error was 0.33 eV (29% of the mean size) in rev-vdW-DF2, 0.49 (43%) in r²SCAN+rVV10, 0.33 (29%) in optB88-vdW and 0.29 (25%) in RPBE. In rev-vdW-DF2, all of them were too strong. RPBE's error is mostly that of NH₃ and two alkanes, which it binds too weakly or not at all. In rev-vdW-DF2, 7 differences between them of over 0.2 eV (0.61 on average) were 25% off, and 100% had the right sign. So rev-vdW-DF2 missed our pass mark (0.2 eV and 25%, with differences under 50% off and 85% right in sign). Trends between faces are barely tested. No measured case had a halogen, a precursor or a large ligand, or was on Mo or a compound."], "this_network": {"fragments": 96, "steps": {"with a saddle": 133, "with no saddle on their lowest proposed path": 2, "with an estimated top": 1, "dropped, since a fragment of theirs falls apart by itself": 2}, "layers": 16}, "how_steps_are_given": "Each functional's list is the reaction energy and the barrier (electronic, in eV), and log10 of the rate constant per second at 200, 300 and 400 °C. All are for the bare face, and count from reactants that lie apart, so crowding changes them. A rate is the constant times each reactant's coverage, and a landing's is for one site at its dose's pressure. The bonds and the prefactor are rev-vdW-DF2's, and the prefactor goes with the electronic barrier at 300 °C. The lists of fastest steps rank only scissions, chosen transfers and desorption, and not additions or most other reverse steps, which may be faster.", "cycle": {"simulation": "rev-vdW-DF2's at 575 °C", "outcome": "growth, with solid Al2O3 favoured; the deposit rises steeply with a longer dose of Al(CH3)2Cl, to several layers", "its last cycle's balance for each Cu atom, to two figures, without traces but with side reactions, which an endless supply of gas can make huge": "Cu(acac)2(g) + 1.2 [Al(CH3)2Cl]2(g) + 250000 Al(CH3)2Cl(g) + 6.8 H2(g) → 0.026 Cu2Al3(s) + 0.92 CuAl2(s) + 0.024 CuAl(s) + 0.13 Al(s) + 0.56 Al(acac)(CH3)2(g) + 0.11 Al(acac)Cl2(g) + 0.62 AlH2(acac)(g) + 110000 Al(CH3)3(g) + 48 AlH(CH3)2(g) + 110000 Al(CH3)Cl2(g) + 4.7 AlCl3(g) + 38000 AlCl(g) + 0.72 CH2CCHCCH(g) + 0.13 CH3CCH(g) + 7.1 C2H2(g) + 1.4 CO(g) + 76000 CH3(g)", "route": "One closed route along that cycle's net flows, for one unit of CuAl2. Others run beside it, so its net reaction needn't be the balance. On balance this route takes up no H2.", "net": {"reaction": "Cu(acac)2(g) + 8 Al(CH3)2Cl(g) → CuAl2(s) + 2 Al(acac)(CH3)2(g) + 4 Al(CH3)Cl2(g) + 8 CH3(g)", "electronic energy, and free energy at 200, 300 and 400 °C with each gas at 1 bar, in eV": {"rev-vdW-DF2": [9.38, 5.95, 5.38, 4.8], "r²SCAN+rVV10": [7.97, 4.55, 3.97, 3.4], "optB88-vdW": [9.34, 5.92, 5.34, 4.77], "RPBE": [8.99, 5.57, 4.99, 4.41]}, "agreement": "The functionals agree on the sign at 300 °C, where they differ by up to 1.41 eV, or 29% of its mean size.", "by_other_methods": {"about": "Enthalpy at 298 K, partly from measurement. The gases and the solid's free atoms are in each method, in Gaussians, with rev-vdW-DF2's vibrations. The atoms condense by their elements' measured enthalpies of sublimation (CRC Handbook, 2000), and a compound forms from its elements in rev-vdW-DF2. It has no spin–orbit coupling, whose lowering of a heavy atom would put deposition further downhill. No rate or simulation uses it. Against the tabulated enthalpies of 12 reductions of gaseous halides and oxides by H₂, the mean absolute error was 0.46 eV (20% of the mean size) in ωB97M-V, 0.55 (23%) in ωB97M(2) and 0.35 (15%) in CCSD(T). So ωB97M-V missed our pass mark (0.5 eV and 15%). On the 26 reactions by which the slabs' methods were checked, the mean absolute error was 0.72 eV (21% of the mean size) in ωB97M-V, 0.85 (25%) in ωB97M(2) and 0.32 (9.4%) in CCSD(T). On the 3 that burn ligands, the mean absolute error was 1.68 eV (2.7% of the mean size) in ωB97M-V, 1.68 (2.7%) in ωB97M(2) and 0.32 (2.1%) in CCSD(T) (on the 1 that gave a value). No scored case had Rh or Ir.", "enthalpy_at_25_°C_eV": {"ωB97M-V": 9.2, "ωB97M(2)": 9.1}}}, "doses": [{"dose": "Cu(acac)2", "sum": "Cu(acac)2(g) + 4 Al* → CuAl2(s) + 2 Al(acac)*", "steps": [{"step": "Cu(acac)2(g) → Cu(acac)2*", "rev-vdW-DF2": [-4.62, 0.0, 3.7, 3.7, 3.6], "r²SCAN+rVV10": [-4.73, 0.0, 3.7, 3.7, 3.6], "optB88-vdW": [-4.96, 0.0, 3.7, 3.7, 3.6], "RPBE": [-2.21, 0.0, 3.7, 3.7, 3.6]}, {"step": "Cu(acac)2* → Cu(acac)* + acac*, with no saddle by assumption", "note": "Many starts of Cu(acac)2* fell apart as they relaxed on the learned potential PET-MAD, so the simulation lets it split and rejoin with no saddle, beside any path that has one. DFT didn't test that.", "reaction_energy_eV": {"rev-vdW-DF2": -1.49, "r²SCAN+rVV10": -1.41, "optB88-vdW": -1.62, "RPBE": -1.33}}, {"step": "Cu(acac)* → Cu* + acac*", "rev-vdW-DF2": [-0.25, 0.25, 10.2, 10.6, 11.0], "r²SCAN+rVV10": [-0.4, 0.32, 9.5, 10.1, 10.5], "optB88-vdW": [-0.21, 0.32, 9.5, 10.1, 10.5], "RPBE": [-0.21, 0.23, 10.5, 10.9, 11.2], "bonds_at_the_saddle": "Cu–O 3.19 Å", "log10_prefactor": 12.9}, {"step": "Al* + acac* → Al(acac)*", "times": "2", "note": "Its top is the highest of several saddles.", "rev-vdW-DF2": [0.39, 1.02, 2.3, 4.2, 5.5], "r²SCAN+rVV10": [0.44, 1.2, 0.3, 2.6, 4.1], "optB88-vdW": [0.34, 1.01, 2.4, 4.3, 5.6], "RPBE": [0.58, 1.2, 0.3, 2.6, 4.1], "bonds_at_the_saddle": "Al–O 2.36 Å", "log10_prefactor": 13.1}, {"step": "Cu* → Cu(s)", "reaction_energy_eV": {"rev-vdW-DF2": -0.4, "r²SCAN+rVV10": -0.4, "optB88-vdW": -0.36, "RPBE": -0.32}}, {"step": "1/2 Cu(s) + Al* → 1/2 CuAl2(s)", "times": "2", "reaction_energy_eV": {"rev-vdW-DF2": -0.31, "r²SCAN+rVV10": -0.4, "optB88-vdW": -0.26, "RPBE": -0.27}}]}, {"dose": "Al(CH3)2Cl", "sum": "2 Al(acac)* + 8 Al(CH3)2Cl(g) → 2 Al(acac)(CH3)2(g) + 4 Al(CH3)Cl2(g) + 4 Al* + 8 CH3(g)", "steps": [{"step": "Al(CH3)2Cl(g) → Al(CH3)2Cl*", "times": "8", "rev-vdW-DF2": [-1.33, 0.0, 4.7, 4.9, 4.8], "r²SCAN+rVV10": [-1.44, 0.0, 4.0, 4.8, 4.8], "optB88-vdW": [-1.39, 0.0, 4.5, 4.9, 4.8], "RPBE": [-0.57, 0.0, 4.9, 4.9, 4.7]}, {"step": "Al(CH3)2Cl* → Al(CH3)2* + Cl*", "times": "4", "rev-vdW-DF2": [0.34, 0.41, 8.1, 8.8, 9.3], "r²SCAN+rVV10": [0.33, 0.51, 7.0, 8.0, 8.6], "optB88-vdW": [0.38, 0.42, 8.0, 8.8, 9.3], "RPBE": [0.33, 0.37, 8.5, 9.2, 9.6], "bonds_at_the_saddle": "Al–Cl 3.04 Å", "log10_prefactor": 12.4}, {"step": "Al(CH3)2Cl* → Al(CH3)Cl* + CH3*", "times": "4", "rev-vdW-DF2": [-0.08, 0.34, 8.2, 8.8, 9.3], "r²SCAN+rVV10": [0.03, 0.31, 8.6, 9.2, 9.6], "optB88-vdW": [-0.15, 0.4, 7.6, 8.4, 8.9], "RPBE": [-0.21, 0.44, 7.2, 8.0, 8.6], "bonds_at_the_saddle": "Al–C 2.71 Å", "log10_prefactor": 11.9}, {"step": "Al(CH3)2* → Al(CH3)* + CH3*", "times": "4", "rev-vdW-DF2": [-0.16, 0.08, 12.0, 12.1, 12.2], "r²SCAN+rVV10": [-0.07, 0.15, 11.3, 11.6, 11.8], "optB88-vdW": [-0.19, 0.06, 12.2, 12.3, 12.4], "RPBE": [-0.34, 0.05, 12.3, 12.4, 12.5], "bonds_at_the_saddle": "Al–C 2.68 Å", "log10_prefactor": 12.8}, {"step": "Al(CH3)Cl* + Cl* → Al(CH3)Cl2*", "times": "4", "rev-vdW-DF2": [-0.1, 0.2, 10.5, 10.9, 11.1], "r²SCAN+rVV10": [-0.11, 0.23, 10.1, 10.5, 10.8], "optB88-vdW": [-0.06, 0.25, 9.9, 10.4, 10.7], "RPBE": [-0.02, 0.25, 9.9, 10.4, 10.7], "bonds_at_the_saddle": "Al–Cl 3.24 Å", "log10_prefactor": 12.6}, {"step": "Al(CH3)Cl2* → Al(CH3)Cl2(g)", "times": "4", "rev-vdW-DF2": [1.64, 1.64, 0.3, 3.2, 5.2], "r²SCAN+rVV10": [1.63, 1.63, 0.4, 3.2, 5.2], "optB88-vdW": [1.73, 1.73, -0.6, 2.4, 4.5], "RPBE": [0.94, 0.94, 7.8, 9.4, 10.5], "log10_prefactor": 17.6}, {"step": "Al(CH3)* → Al* + CH3*", "times": "4", "rev-vdW-DF2": [-0.18, 0.32, 8.5, 9.1, 9.4], "r²SCAN+rVV10": [-0.04, 0.44, 7.2, 8.0, 8.5], "optB88-vdW": [-0.23, 0.31, 8.6, 9.1, 9.5], "RPBE": [-0.16, 0.45, 7.1, 7.9, 8.5], "bonds_at_the_saddle": "Al–C 2.38 Å", "log10_prefactor": 11.9}, {"step": "Al(acac)* + CH3* → Al(acac)(CH3)*", "times": "2", "rev-vdW-DF2": [-0.79, 6.5, 7.7, 8.5], "r²SCAN+rVV10": [-0.96, 0.5, 7.7, 8.7, 9.4], "optB88-vdW": [-0.73, 0.8, 4.5, 6.0, 7.1], "RPBE": [-0.91, 0.2, 10.9, 11.3, 11.6], "bonds_at_the_saddle": "Al–C 2.59 Å", "log10_prefactor": 13.1}, {"step": "Al(acac)(CH3)* + CH3* → Al(acac)(CH3)2*", "times": "2", "rev-vdW-DF2": [0.14, 0.6, 5.1, 6.2, 7.0], "r²SCAN+rVV10": [0.19, 0.45, 6.7, 7.6, 8.1], "optB88-vdW": [0.14, 0.65, 4.5, 5.7, 6.6], "RPBE": [0.32, 0.96, 1.3, 3.1, 4.3], "bonds_at_the_saddle": "Al–C 2.72 Å", "log10_prefactor": 11.5}, {"step": "Al(acac)(CH3)2* → Al(acac)(CH3)2(g)", "times": "2", "rev-vdW-DF2": [1.95, 1.95, 0.0, 3.6, 6.0], "r²SCAN+rVV10": [1.99, 1.99, -0.4, 3.2, 5.7], "optB88-vdW": [2.14, 2.14, -2.0, 1.9, 4.6], "RPBE": [0.24, 0.24, 13.0, 13.1, 13.1], "log10_prefactor": 20.7}, {"step": "CH3* → CH3(g)", "times": "8", "rev-vdW-DF2": [2.27, 2.27, -7.6, -3.6, -0.8], "r²SCAN+rVV10": [2.11, 2.11, -5.8, -2.1, 0.4], "optB88-vdW": [2.3, 2.3, -7.8, -3.8, -1.0], "RPBE": [1.95, 1.95, -4.1, -0.8, 1.6], "log10_prefactor": 16.4}]}]}, "competing_reactions": {"fastest_steps_of_each_reactant_and_ligand": {"Cu(acac)2*": [{"step": "Cu(acac)2* → Cu(acac)* + acac*, with no saddle by assumption", "values": "as above"}, {"step": "Cu(acac)2* → Cu(acac)* + acac*", "rev-vdW-DF2": [-1.49, 0.43, 8.3, 9.1, 9.7], "r²SCAN+rVV10": [-1.41, 0.55, 7.1, 8.1, 8.8], "optB88-vdW": [-1.62, 0.45, 8.2, 9.0, 9.6], "RPBE": [-1.33, 0.27, 10.0, 10.5, 10.9], "bonds_at_the_saddle": "Cu–O 2.38 Å", "log10_prefactor": 12.9}, {"step": "Cu(acac)2* → Cu(CH3C(O)CHC(CH2)O)(acac)* + H*", "rev-vdW-DF2": [-0.53, 1.11, 3.1, 4.9, 6.2], "r²SCAN+rVV10": [-0.35, 1.38, 0.3, 2.6, 4.2], "optB88-vdW": [-0.65, 1.16, 2.6, 4.5, 5.8], "RPBE": [-0.37, 0.87, 5.7, 7.1, 8.0], "bonds_at_the_saddle": "C–H 1.62 Å", "log10_prefactor": 14.7}, {"step": "Cu(acac)2* → Cu(acac)2(g)", "rev-vdW-DF2": [4.62, 4.62, -29.0, -20.4, -14.5], "r²SCAN+rVV10": [4.73, 4.73, -30.2, -21.4, -15.3], "optB88-vdW": [4.96, 4.96, -32.6, -23.4, -17.0], "RPBE": [2.21, 2.21, -3.3, 0.8, 3.6], "log10_prefactor": 20.2}], "Al(CH3)2Cl*": [{"step": "Al(CH3)2Cl* → Al(CH3)Cl* + CH3*", "values": "as above"}, {"step": "Al(CH3)2Cl* → Al(CH3)2* + Cl*", "values": "as above"}, {"step": "Al(CH3)2Cl* → Al(CH3)2Cl(g)", "rev-vdW-DF2": [1.33, 1.33, 3.7, 6.0, 7.6], "r²SCAN+rVV10": [1.44, 1.44, 2.5, 5.0, 6.7], "optB88-vdW": [1.39, 1.39, 3.1, 5.5, 7.1], "RPBE": [0.57, 0.57, 11.8, 12.7, 13.1], "log10_prefactor": 17.7}], "H2*": [{"step": "H2* → H2(g)", "rev-vdW-DF2": [0.05, 0.05, 11.3, 11.2, 11.2], "r²SCAN+rVV10": [0.05, 0.05, 11.3, 11.3, 11.2], "optB88-vdW": [0.06, 0.06, 11.2, 11.1, 11.1], "RPBE": [-0.01, 0.0, 12.0, 11.8, 11.6], "log10_prefactor": 11.7}, {"step": "H2* → 2 H*", "rev-vdW-DF2": [-0.13, 0.63, 3.9, 4.9, 5.5], "r²SCAN+rVV10": [-0.1, 0.56, 4.7, 5.5, 6.0], "optB88-vdW": [-0.22, 0.68, 3.5, 4.5, 5.2], "RPBE": [-0.07, 0.73, 2.8, 4.0, 4.7], "bonds_at_the_saddle": "H–H 1.10 Å", "log10_prefactor": 10.4}], "acac*": [{"step": "acac* → CH3CCHC(CH3)O* + O*", "rev-vdW-DF2": [-1.26, 0.16, 11.9, 12.2, 12.4], "r²SCAN+rVV10": [-1.34, 0.15, 12.0, 12.3, 12.5], "optB88-vdW": [-1.3, 0.14, 12.2, 12.4, 12.6], "RPBE": [-1.32, 0.07, 12.9, 13.0, 13.1], "bonds_at_the_saddle": "C–O 1.92 Å", "log10_prefactor": 13.6}, {"step": "acac* → CH3C(O)CHC(CH2)O* + H*", "rev-vdW-DF2": [-0.05, 1.12, 2.3, 4.1, 5.3], "r²SCAN+rVV10": [0.03, 1.3, 0.5, 2.5, 4.0], "optB88-vdW": [-0.07, 1.08, 2.8, 4.5, 5.7], "RPBE": [0.06, 1.22, 1.3, 3.2, 4.6], "bonds_at_the_saddle": "C–H 1.75 Å", "log10_prefactor": 14.0}], "CH3*": [{"step": "CH3* → CH2* + H*", "rev-vdW-DF2": [-0.02, 1.47, -2.2, 0.3, 2.0], "r²SCAN+rVV10": [-0.15, 1.42, -1.6, 0.7, 2.4], "optB88-vdW": [-0.06, 1.52, -2.7, -0.1, 1.7], "RPBE": [0.11, 1.64, -4.0, -1.2, 0.8], "bonds_at_the_saddle": "C–H 1.74 Å", "log10_prefactor": 13.2}, {"step": "CH3* → CH3(g)", "values": "as above"}]}, "the_precursor_alone": {"about": "One dose and purge of the precursor on the clean face at 400 °C, in rev-vdW-DF2's simulation.", "gases_given_off_less_taken_up_per_nm2": {"H2(g)": 12, "CH2CCHCCH(g)": 8.2, "Cu(acac)2(g)": -5.2}, "left_on_each_nm2": {"O*": 16, "Al(acac)*": 2.3, "Al*": 0.73, "Cu*": 0.18}, "one_of_its_routes": "3 CuAl2(s) + Cu(acac)2(g) → 4 CuAl(s) + 2 Al(acac)*", "steps": [{"step": "Cu(acac)2(g) → Cu(acac)2*", "values": "as above"}, {"step": "Cu(acac)2* → Cu(acac)* + acac*, with no saddle by assumption", "values": "as above"}, {"step": "Cu(acac)* → Cu* + acac*", "values": "as above"}, {"step": "Cu* → Cu(s)", "values": "as above"}, {"step": "CuAl2(s) → CuAl(s) + Al*", "times": "3", "reaction_energy_eV": {"rev-vdW-DF2": 0.12, "r²SCAN+rVV10": 0.16, "optB88-vdW": 0.06, "RPBE": 0.08}}, {"step": "Al* + acac* → Al(acac)*", "times": "2", "values": "as above"}, {"step": "Cu(s) + Al* → CuAl(s)", "reaction_energy_eV": {"rev-vdW-DF2": -0.51, "r²SCAN+rVV10": -0.64, "optB88-vdW": -0.46, "RPBE": -0.46}}]}, "by_thermodynamics": {"about": "Each reactant's most favourable overall reaction by itself or with the film, whatever its rate, among the calculated solids and this network's gases, by rev-vdW-DF2's free energy at 300 °C.", "Cu(acac)2": {"reaction": "17 CuAl2(s) + Cu(acac)2(g) → 4/3 Al2O3(s) + 10/3 Al4C3(s) + 18 CuAl(s) + 7 H2(g)", "electronic energy, and free energy at 200, 300 and 400 °C with each gas at 1 bar, in eV": {"rev-vdW-DF2": [-17.34, -20.57, -20.88, -21.2], "r²SCAN+rVV10": [-19.8, -23.02, -23.34, -23.66], "optB88-vdW": [-19.95, -23.18, -23.49, -23.81], "RPBE": [-11.14, -14.36, -14.67, -14.99]}, "agreement": "The functionals agree on the sign at 300 °C, where they differ by up to 8.82 eV, or 43% of its mean size."}, "Al(CH3)2Cl": {"reaction": "2 CuAl2(s) + Al(CH3)2Cl(g) → 2/3 Al4C3(s) + 1/3 AlCl3(s) + 2 CuAl(s) + 3 H2(g)", "electronic energy, and free energy at 200, 300 and 400 °C with each gas at 1 bar, in eV": {"rev-vdW-DF2": [-0.31, -1.3, -1.39, -1.5], "r²SCAN+rVV10": [-0.48, -1.47, -1.56, -1.67], "optB88-vdW": [-1.61, -1.71, -1.81], "RPBE": [1.03, 0.04, -0.05, -0.16]}}, "H2": "none"}, "decomposition_in_the_gas": {"method": "Single points in Gaussian bases in our DFT code, on PBE0-D3(BJ) structures, for the single steps that a search with the learned potential OrbMol-v2 found likeliest. Saddles have transition-state theory's rates, and bonds that break without one a ceiling, from rejoining at every collision. The rates are for 10 Pa of the vapour in 100 Pa of N2, and are forward ones alone, so less is lost where the products rejoin. Surfaces, chains and routes of several steps aren't counted, and can be far faster. Against 5 measured rates of silanes' and aluminium alkyls' eliminations at high pressure, the rates were off by a mean factor of 18.1 in ωB97M-V, 19.8 in PBE0-D3(BJ) and 86.0 in r²SCAN-D4. As free-energy barriers, in ωB97M-V, 8 differences between them of over 0.2 eV (0.68 on average) were 29% off, and 100% had the right sign. So ωB97M-V missed our pass mark (tenfold, with differences under 50% off and 85% right in sign). No transition metal's rate was checked, nor the slowing at low pressure. These rates aren't in the simulation.", "Cu(acac)2": {"fastest_at_400_°C": "Cu(acac)2 → Cu(acac) + acac", "log10 of a ceiling on the calculated channels' forward rate per second at 200, 300 and 400 °C": {"ωB97M-V": [-11.2, -6.0, -2.1], "PBE0-D3(BJ)": [-11.6, -6.8, -3.0], "r²SCAN-D4": [-8.2, -4.2, -1.4], "ωB97M(2)": [-9.2, -4.1, -0.4]}}, "Al(CH3)2Cl": {"fastest_at_400_°C": "Al(CH3)2Cl → Al(CH3)Cl + CH3", "doubts": ["Some of these results are doubtful; see the notes after them."], "log10 of a ceiling on the calculated channels' forward rate per second at 200, 300 and 400 °C": {"ωB97M-V": [-21.8, -14.8, -9.9], "PBE0-D3(BJ)": [-19.4, -12.7, -8.2], "r²SCAN-D4": [-18.0, -11.5, -7.2], "ωB97M(2)": [-21.3, -14.4, -9.6], "CCSD(T)": [-20.6, -13.8, -9.1]}, "notes_on_the_results": {"doubts": ["The splitting of Al2(CH3)4Cl2 isn't counted as decomposition. In ωB97M-V, 0.942% of the formula units in 10 Pa are single Al(CH3)2Cl at 100 °C, and 100% at 400 °C. The total lacks their reactions with each other, and the oligomers' own channels."]}}, "H2": {"fastest_at_400_°C": "H2 → 2 H", "log10 of a ceiling on the calculated channels' forward rate per second at 200, 300 and 400 °C": {"ωB97M-V": [-39.8, -31.6, -25.8], "PBE0-D3(BJ)": [-38.0, -30.1, -24.5], "r²SCAN-D4": [-39.4, -31.3, -25.6], "ωB97M(2)": [-39.8, -31.6, -25.8], "CCSD(T)": [-40.2, -31.9, -26.1]}}}}, "simulated_growth": {"about": "Simulated every 25 °C. Growth is the metal's atoms a nm² in the last cycle, and counts from 0.15. It's unlimited, as in chemical vapour deposition, if it's over 30 or if a dose of the precursor by itself still deposits over a quarter as much after 200 to 1,900 s of it, on the shared steps, which lack any traps or routes that this cycle's add. That deposit may then still be changing, by tenfold or more. What one reactant deposits otherwise is named at about that share, and etching is a net loss of the metal. Such rates assume an endless supply of gas. Self-limited growth needn't be saturated, since the cycle may clear the residues that stop a reactant by itself. A window is where growth is self-limited, the metal's share of the deposit is within 9 at.% of the film's, the precursor doesn't go on depositing with its residues, and no foreign solid is named. One is named only if it's favoured at the end of every dose (in unlimited growth, of the precursor's), among the elements and the incomplete set of compounds, nearly all binary, that were calculated. The face also has to hold over one atom a nm² of each of its foreign elements, even if only in whole ligands, so a solid may be favoured within a window too. Of several, the one that gains most for each of its atoms is named, though another may be more stable. Wherever growth passed those tests as self-limited, up to five cycles were also run with the precursor's dose 100 times as long, and likewise with that of any co-reactant with Al or Zn. The precursor's part of a deposit is its metal, and that co-reactant's is all the rest. Unless that part was then under 4.5 atoms a nm², or under 7.5 times the usual growth, whole runs followed with the dose 10 and 100 times as long, and one that swings gives its mean. A rise from one length to the next is steep if each usual dose's length adds over 0.15 atoms a nm², and over a quarter of the usual growth. Growth doesn't count as self-limited where that part passes 45 atoms a nm² (80 for the precursor on a metal, with a co-reactant of Si or B, or with one of Al or Zn where the precursor alone deposits under 0.15) with or after a steep rise, even if it then levels off. Where the hundredfold dose gave under 45, but over 13.5 and over 22.5 times the usual growth, a dose 1,000 times as long was run too, which counts only if its own rise is steep. All those runs start from the clean face, which a longer dose can poison sooner, so a rise can be missed. The amounts are given up to 400 °C, and not for the further runs. All four functionals put every checked deposition from a halide, a carbonyl or RuO4 too far uphill, by about half of its enthalpy's mean size, so a lack of growth, or etching, may be false even where they agree.", "doubt": "As the precursor lands, a ligand already lets go of much of its hold on the metal, so its binding includes that, and its first barriers aren't those of the whole molecule. Whether a search finds such a form is partly chance, and can make similar precursors' binding differ by over 2 eV. The precursor's carbon has no sink in the model's main runs, so any that stays shuts the face, and limits the growth by assumption. A lack of deposition by the precursor alone, or a window's upper end, is therefore no sign that it's stable. In the other limit, if its carbon can also become graphite with no barrier, which may be too easy, the precursor alone still stops up to 650 °C in rev-vdW-DF2. Other residues, or fragments that don't reach bare C, can still shut the face, so that is no sign of stability either. Near or below the simulated amounts of O*, DFT's layers rebuild the face or react, so their saturation is unsure, and a real face may go on reacting.", "rev-vdW-DF2": {"outcomes": {"50 to 550 °C": "no growth of CuAl2, with solid Al2O3 favoured", "575 °C": "growth, with solid Al2O3 favoured; the deposit rises steeply with a longer dose of Al(CH3)2Cl, to several layers", "600 °C": "growth, off the film's composition, with solid Al2O3 favoured; the deposit rises steeply with a longer dose of Al(CH3)2Cl, to several layers", "625 °C": "growth, with solid Al2O3 favoured; the deposit rises steeply with a longer dose of Al(CH3)2Cl, to several layers", "650 °C": "growth, off the film's composition, with solid Al2O3 favoured; the deposit rises steeply with a longer dose of Al(CH3)2Cl, to several layers"}, "°C": [100, 150, 200, 250, 300, 350, 400], "Cu in a cycle": [0, 0, 0, 0, 0, 0, 0], "Al in a cycle": [0, 0, 0, 0.016, 0, 0, 0.0056], "Cu from the precursor alone, with no sink for its carbon": [0, 0, 0, 0, 0, 0, 0], "Cu from the precursor alone, if its residues can form solids, and its carbon graphite, with no barrier": [0, 0, 0, 0, 0, 0, 0], "still_changing_in_the_last_cycle": "275 and 425 to 500 °C", "C left in broken ligands by its first dose": [12, 10, 0, 0, 0, 0, 0], "at_400_°C_where_the_cycles_give_no_growth": {"left_on_each_nm2": {"O*": 16, "Al*": 6.6}, "most_limiting_step": "None was confirmed. Making Cu(acac)2* → Cu(acac)* + acac* ten times faster both ways raises the growth a few cycles later from 0.0021 to 0.008, the most of 26 tried that pile up no residue, but that gain fades. Over the last 20 of 200 more cycles the mean growth is 0.0011 with that haste, and 0.00076 without. No other step was followed so long."}}, "r²SCAN+rVV10": {"outcomes": {"50 to 275 °C": "no growth of CuAl2, with solid Al2O3 favoured", "300 to 625 °C": "the cycles deposit an excess of the co-reactant's metal, with solid Al2O3 favoured; the co-reactant by itself, from the clean face, goes on depositing its own metal", "650 °C": "the cycles deposit an excess of the co-reactant's metal, off the film's composition, with solid Al2O3 favoured; the co-reactant by itself, from the clean face, goes on depositing its own metal"}, "°C": [100, 150, 200, 250, 300, 350, 400], "Cu in a cycle": [0.0074, 0.0059, 0, 0, 0, 0, 0], "Al in a cycle": [0, 0, 0, 0.065, 1.6, 18, 130], "Cu from the precursor alone, with no sink for its carbon": [0, 0.011, 0, 0, 0, 0, 0], "Cu from the precursor alone, if its residues can form solids, and its carbon graphite, with no barrier": [0, 0.011, 0, 0, 0, 0, 0], "atoms from Al(CH3)2Cl alone, in one dose after a long exposure of the clean face": [0, 0.0053, 0, 0.011, 0.4, 5.3, 240], "still_changing_in_the_last_cycle": "225 °C", "C left in broken ligands by its first dose": [12, 12, 10, 0, 0, 0, 0.016], "at_275_°C_where_the_cycles_give_no_growth": {"left_on_each_nm2": {"O*": 16, "Al*": 7.2}, "most_limiting_step": "Cu(acac)2* → Cu(acac)* + acac*, in the dose and purge of Cu(acac)2. Its barrier on the bare face is 0.55 eV. Made ten times faster both ways, it raises the growth a few cycles later from 0.00052 to 0.0026, the most of 14 tried that pile up no residue. Over the last 20 of 200 more cycles the mean growth is 0.00055 with that haste, and 0.00025 without."}}, "optB88-vdW": {"outcomes": {"50 to 525 °C": "no growth of CuAl2, with solid Al2O3 favoured", "550 °C": "the cycles deposit an excess of the co-reactant's metal, with solid Al2O3 favoured", "575 to 625 °C": "the cycles deposit an excess of the co-reactant's metal, off the film's composition, with solid Al2O3 favoured", "650 °C": "growth, with solid Al2O3 favoured; the deposit rises steeply with a longer dose of Al(CH3)2Cl, to several layers"}, "°C": [100, 150, 200, 250, 300, 350, 400], "Cu in a cycle": [0, 0, 0, 0, 0, 0, 0], "Al in a cycle": [-0.02, 0, 0, 0.02, 0, 0, 0], "Cu from the precursor alone, with no sink for its carbon": [0, 0, 0, 0, 0, 0, 0], "Cu from the precursor alone, if its residues can form solids, and its carbon graphite, with no barrier": [0, 0, 0, 0, 0, 0, 0], "still_changing_in_the_last_cycle": "275 and 500 °C", "where_the_film_loses_almost_only_Al,_which_can't_last": "100 °C", "C left in broken ligands by its first dose": [12, 11, 0, 0, 0, 0, 0], "at_400_°C_where_the_cycles_give_no_growth": {"left_on_each_nm2": {"O*": 16, "Al*": 4.6}, "most_limiting_step": "Cu(acac)2* → Cu(acac)* + acac*, in the dose and purge of Cu(acac)2. Its barrier on the bare face is 0.45 eV. Made ten times faster both ways, it raises the growth a few cycles later from 0.00061 to 0.003, the most of 24 tried that pile up no residue. Over the last 20 of 200 more cycles the mean growth is 0.00078 with that haste, and 0.00038 without."}}, "RPBE": {"outcomes": {"50 to 150 °C": "no growth of CuAl2, with solid Al2O3 favoured", "175 to 225 °C": "no growth of CuAl2, with solid C favoured", "250 °C": "no growth of CuAl2, with solid Al2O3 favoured", "275 to 525 °C": "the cycles deposit an excess of the co-reactant's metal, with solid Al2O3 favoured; the co-reactant by itself, from the clean face, goes on depositing its own metal", "550 to 575 °C": "the cycles deposit an excess of the co-reactant's metal, with solid Al2O3 favoured", "600 to 650 °C": "no growth of CuAl2, with solid Al2O3 favoured"}, "°C": [100, 150, 200, 250, 300, 350, 400], "Cu in a cycle": [0, 0, 0, 0, 0, 0, 0], "Al in a cycle": [-0.0071, 0, 0, 0.22, 3.8, 36, 190], "Cu from the precursor alone, with no sink for its carbon": [0, 0.0052, 0, 0, 0, 0, 0], "Cu from the precursor alone, if its residues can form solids, and its carbon graphite, with no barrier": [0, 0.0052, 0, 0, 0, 0, 0], "atoms from Al(CH3)2Cl alone, in one dose after a long exposure of the clean face": [0, 0, 0, 0.066, 1.4, 16, 200], "still_changing_in_the_last_cycle": "100, 225 and 625 °C", "where_the_film_loses_almost_only_Al,_which_can't_last": "175 °C", "C left in broken ligands by its first dose": [10, 10, 8.7, 0, 0, 0, 0], "at_250_°C_where_the_cycles_give_no_growth": {"left_on_each_nm2": {"O*": 11, "Al*": 9.9}, "most_limiting_step": "None was confirmed. Making CH3* → CH3(g) ten times faster both ways raises the growth a few cycles later from 1.5e-05 to 8.9e-05, the most of 1 tried that pile up no residue, but that gain fades. Over the last 20 of 200 more cycles the mean growth is 3.3e-06 with that haste, and 1.1e-05 without. No other step was followed so long."}}, "rev-vdW-DF2, if every adsorbate crowds every other": {"50 to 650 °C": "no growth of CuAl2, with solid Al2O3 favoured"}, "rev-vdW-DF2, if a metal atom can join or leave the film with one halogen, as at a kink": {"50 to 550 °C": "no growth of CuAl2, with solid Al2O3 favoured", "575 °C": "growth, with solid Al2O3 favoured; the deposit rises steeply with a longer dose of Al(CH3)2Cl, to several layers", "600 °C": "growth, off the film's composition, with solid Al2O3 favoured; the deposit rises steeply with a longer dose of Al(CH3)2Cl, to several layers", "625 °C": "growth, with solid Al2O3 favoured; the deposit rises steeply with a longer dose of Al(CH3)2Cl, to several layers", "650 °C": "growth, off the film's composition, with solid Al2O3 favoured; the deposit rises steeply with a longer dose of Al(CH3)2Cl, to several layers"}}, "one_simulated_cycle": {"about": "Cycle 30 of rev-vdW-DF2's simulation at 575 °C, on each nm². Only the largest amounts are given.", "doses": [{"dose": "Cu(acac)2", "gases_given_off_less_taken_up": {"Cu(acac)2(g)": -0.16, "CH2CCHCCH(g)": 0.12, "AlH2(acac)(g)": 0.099, "H2(g)": 0.073}, "left_after_its_purge": {"O*": 14, "Al*": 9.8, "Al(acac)*": 0.11}, "change_in_solids": {"Al(s)": -0.13, "CuAl2(s)": 0.12}}, {"dose": "Al(CH3)2Cl", "gases_given_off_less_taken_up": {"Al(CH3)2Cl(g)": -41000, "Al(CH3)Cl2(g)": 17000, "Al(CH3)3(g)": 17000, "CH3(g)": 12000, "AlCl(g)": 6100, "AlH(CH3)2(g)": 7.7, "AlCl3(g)": 0.75}, "left_after_its_purge": {"O*": 14, "Al*": 10, "C2*": 0.44, "CCC*": 0.34, "C*": 0.28}, "change_in_solids": {"Al(s)": 0.15, "CuAl2(s)": 0.028}}, {"dose": "H2", "gases_given_off_less_taken_up": {"H2(g)": -1.2, "C2H2(g)": 1.1, "CH3CCH(g)": 0.021}, "left_after_its_purge": {"O*": 14, "Al*": 10}, "change_in_solids": {}}]}, "simulated_window_up_to_400_°C": {"rev-vdW-DF2": "none", "r²SCAN+rVV10": "none", "optB88-vdW": "none", "RPBE": "none", "agreement": "No functional has one.", "rev-vdW-DF2, if every adsorbate crowds every other": "none", "rev-vdW-DF2, if a metal atom can join or leave the film with one halogen, as at a kink": "none"}}